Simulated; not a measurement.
{"material": "Pm-3m LaPd₃(111) on P-31c Ti₃O(0001)", "family": "joints between two conductors", "design": {"substrate": "Ti3O", "film": "LaPd3", "fit": 1}, "method": "One abrupt interface between two stoichiometric slabs in vacuum, at 0 K, with the film strained to the substrate. Indices are on the axes of each space group's standard setting. Each crystal was relaxed beforehand in r²SCAN+rVV10 in VASP. The learned potential PET-MAD ranked its faces and endings, and with D3 chose the arrangement, and but for magnetic metals and some other magnets set the film's thinning and inner displacements and each slab's far face, which DFT holds as they are. r²SCAN+rVV10 in our DFT code (PAW, 480 eV, dipole correction) relaxed up to 6 Å on each side of the interface, and the same atoms of each slab alone, for up to three pairs of endings. The values are those of the pair with the highest work of separation less the cost of its two cuts, which is the potential's less what the bare slabs gain in DFT.", "check_against_measurements": {"summary": "The works were compared with published values for 30 pairs. The 6 pairs of solid elements, whose values rest on estimated surface energies, were 0.27 J/m² off (root mean square), but the 24 of a metal on a carbide, nitride or boride, mostly measured as liquid drops and then raised by 28% (the median by which the solid metals' calculated surface energies exceed their liquids' measured surface tensions), were 1.3 J/m² too high on average, and their differences hardly beat predicting none (1.15 against 1.26 J/m²). The work functions of 41 faces, nearly all of elements, were 0.31 eV off, and 0.11 eV too low on average. Works between other compounds, and the distance, are unchecked. About a fifth of the library was added after this comparison: most of its magnets, ordered alloys and semimetals, every crystal of over 24 atoms, and those with Pr, Nd or a noble gas.", "properties": {"work of separation": {"bar": "missed, with an error in a change of 1.18 J/m², against a bar of 0.45 and 1.44 for predicting no change", "least_change_taken_as_resolved": "1.45 J/m²"}, "contact potential": {"bar": "missed, with an error in a change of 0.41 eV, against a bar of 0.30 and 0.82 for predicting no change", "least_change_taken_as_resolved": "0.45 eV"}}}, "warnings": ["Nothing tests how far the two crystals would react in time, or whether this interface could be grown. Other faces, endings or oxygen contents can give very different values."], "substrate": {"formula": "Ti3O", "space_group": "P-31c", "lattice_lengths_A": [5.127, 5.127, 9.462], "face": "(0001)", "cells_in_the_ending": 1, "outer_planes_before_relaxing": "Ti₃, Ti₃ at 2.2 Å", "on_the_relaxed_bare_face": "each element's outermost atom lies at a depth of 0.0 Å for Ti and 3.4 Å for O", "bare_work_function_eV": 4.68}, "film": {"formula": "LaPd3", "space_group": "Pm-3m", "lattice_lengths_A": [4.184, 4.184, 4.184], "face": "(111)", "cells_in_the_ending": 1, "outer_planes_before_relaxing": "LaPd₃, LaPd₃ at 2.4 Å", "on_the_relaxed_bare_face": "each element's outermost atom lies at a depth of 0.0 Å for La and 0.3 Å for Pd", "note": "The lattice lengths are the unstrained crystal's, and the bare levels the strained film's.", "bare_work_function_eV": 3.68}, "fit": "3 cells of LaPd₃(111) on 4 of Ti₃O(0001), with [11-2] along [11-20], in 91.1 Å² and 156 atoms; the film is strained by +0.1% and +0.1% in the plane and +0.1% along its normal", "values": {"work_of_separation_J_per_m2": 3.71, "shortest_distance_across_A": 2.7, "contact_potential_eV": -1.0}, "standard_errors": {}, "definitions": {"work_of_separation_J_per_m2": "The energy to part the interface into two relaxed slabs, with the film still strained.", "shortest_distance_across_A": "The shortest distance between an atom of the substrate and one of the film.", "contact_potential_eV": "The film's work function less the substrate's, on the bare faces that join."}, "search": ["the learned potential PET-MAD, with D3's dispersion, relaxed 48 placings of 3 pairs of endings, and has a work of separation of 4.05 J/m² for this one", "Ti₃O ends, before relaxing and in one cell of its face, in Ti₃, Ti₃ at 2.2 Å", "LaPd₃ ends, before relaxing and in one cell of its face, in LaPd₃, LaPd₃ at 2.4 Å"], "other_endings": [], "bonding": "shortest distance across 2.70 Å (Pd–Ti, the film's atom first); contacts within 1.17 times their covalent radii and 0.7 Å of both atoms' shortest: Pd–Ti 29.7 per nm² at 2.70–2.82 Å, La–Ti 9.9 per nm² at 3.23–3.24 Å", "structure": {"cell_A": [[10.254, 0.0, 0.0], [-5.127, 8.88, 0.0], [0.0, 0.0, 38.4]], "symbols": "O O Ti Ti Ti Ti Ti Ti O O Ti Ti Ti Ti Ti Ti O O Ti Ti Ti Ti Ti Ti O O Ti Ti Ti Ti Ti Ti O O Ti Ti Ti Ti Ti Ti O O Ti Ti Ti Ti Ti Ti O O Ti Ti Ti Ti Ti Ti O O Ti Ti Ti Ti Ti Ti O O Ti Ti Ti Ti Ti Ti O O Ti Ti Ti Ti Ti Ti O O Ti Ti Ti Ti Ti Ti O O Ti Ti Ti Ti Ti Ti La Pd Pd Pd La Pd Pd Pd La Pd Pd Pd La Pd Pd Pd La Pd Pd Pd La Pd Pd Pd La Pd Pd Pd La Pd Pd Pd La Pd Pd Pd La Pd Pd Pd La Pd Pd Pd La Pd Pd Pd La Pd Pd Pd La Pd Pd Pd La Pd Pd Pd", "substrate_atoms": 96, "positions_from_the_learned_potential_A": [[5.12, 8.88, 6.77], [2.56, 1.48, 6.77], [3.34, 2.96, 7.72], [3.45, 0.07, 7.72], [0.89, 1.42, 7.72], [-0.83, 1.48, 9.98], [-0.87, 4.42, 9.98], [1.7, 2.98, 9.98], [5.13, 8.88, 11.21], [0.0, 2.96, 11.22], [0.83, 1.48, 12.47], [0.87, 4.41, 12.47], [-1.69, 2.98, 12.47], [1.74, 2.96, 14.68], [1.7, 0.03, 14.68], [4.26, 1.46, 14.68], [-0.0, 0.01, 15.93], [2.56, 1.48, 15.94], [3.39, 2.97, 17.18], [3.43, 0.03, 17.18], [0.87, 1.46, 17.18], [-0.86, 1.49, 19.45], [-0.85, 4.44, 19.36], [1.7, 2.97, 19.36], [7.69, 4.44, 6.77], [-0.01, 5.92, 6.77], [0.78, 7.4, 7.72], [0.89, 4.51, 7.72], [-1.68, 5.86, 7.72], [-3.39, 5.92, 9.98], [-3.43, 8.86, 9.98], [-0.87, 7.42, 9.98], [7.69, 4.44, 11.21], [-2.56, 7.4, 11.22], [-1.74, 5.92, 12.47], [-1.7, 8.85, 12.47], [-4.26, 7.42, 12.47], [-0.82, 7.4, 14.68], [-0.87, 4.47, 14.68], [1.69, 5.89, 14.68], [-2.56, 4.44, 15.94], [-0.0, 5.93, 15.93], [0.83, 7.41, 17.18], [0.87, 4.47, 17.15], [-1.69, 5.9, 17.18], [-3.42, 5.93, 19.36], [1.71, 0.01, 19.36], [-0.85, 7.41, 19.45], [-0.0, 8.88, 6.77], [7.68, 1.48, 6.77], [8.47, 2.96, 7.72], [8.58, 0.07, 7.72], [6.02, 1.42, 7.72], [4.3, 1.48, 9.98], [4.26, 4.42, 9.98], [6.82, 2.98, 9.98], [-0.0, 8.88, 11.21], [5.13, 2.96, 11.22], [5.95, 1.48, 12.47], [5.99, 4.41, 12.47], [3.43, 2.98, 12.47], [6.87, 2.96, 14.68], [6.82, 0.03, 14.68], [9.38, 1.46, 14.68], [5.12, 0.0, 15.94], [7.69, 1.49, 15.93], [8.52, 2.96, 17.18], [8.56, 0.03, 17.18], [6.0, 1.46, 17.16], [4.28, 1.49, 19.37], [4.27, 4.45, 19.45], [6.83, 2.97, 19.36], [2.56, 4.44, 6.77], [5.12, 5.92, 6.77], [5.91, 7.4, 7.72], [6.01, 4.51, 7.72], [3.45, 5.86, 7.72], [1.73, 5.92, 9.98], [1.7, 8.86, 9.98], [4.26, 7.42, 9.98], [2.56, 4.44, 11.21], [2.56, 7.4, 11.22], [3.39, 5.92, 12.47], [3.43, 8.85, 12.47], [0.87, 7.42, 12.47], [4.31, 7.4, 14.68], [4.26, 4.47, 14.68], [6.82, 5.89, 14.68], [2.57, 4.44, 15.93], [5.13, 5.92, 15.93], [5.95, 7.41, 17.16], [5.99, 4.47, 17.18], [3.43, 5.9, 17.18], [1.71, 5.93, 19.36], [6.83, 0.01, 19.36], [4.28, 7.41, 19.36], [-4.28, 7.42, 31.63], [-1.7, 2.95, 31.4], [8.55, 0.03, 31.4], [0.83, 1.49, 31.4], [2.56, 1.49, 29.08], [-5.11, 8.86, 29.09], [0.02, 3.0, 29.09], [-2.6, 7.41, 29.09], [-0.86, 1.49, 26.67], [-3.42, 5.93, 26.67], [1.71, 0.01, 26.67], [4.27, 7.41, 26.67], [-4.28, 7.41, 24.22], [-1.7, 2.95, 24.28], [8.56, 0.03, 24.28], [0.83, 1.49, 24.29], [2.55, 1.49, 22.08], [10.23, 0.05, 21.59], [5.09, 5.9, 21.59], [-2.52, 7.41, 21.59], [5.98, 1.5, 31.63], [3.42, 5.91, 31.4], [3.43, 2.99, 31.4], [5.95, 4.45, 31.4], [-2.57, 4.45, 29.08], [5.14, 2.94, 29.09], [5.14, 5.96, 29.09], [7.65, 1.49, 29.09], [4.27, 4.45, 26.67], [6.83, 0.01, 26.67], [6.83, 2.97, 26.67], [4.27, 1.49, 26.67], [5.98, 1.49, 24.23], [3.43, 5.91, 24.28], [3.43, 2.99, 24.28], [5.95, 4.45, 24.29], [7.68, 4.45, 22.08], [5.1, 3.01, 21.6], [-0.03, 8.85, 21.59], [7.73, 1.49, 21.59], [0.85, 4.46, 31.63], [-1.7, 8.87, 31.4], [-1.7, 5.95, 31.4], [0.83, 7.41, 31.4], [2.56, 7.41, 29.08], [0.02, 5.9, 29.09], [5.14, 0.04, 29.09], [2.52, 4.45, 29.09], [-0.86, 7.41, 26.67], [1.71, 2.97, 26.67], [1.71, 5.93, 26.67], [-0.86, 4.45, 26.67], [0.85, 4.45, 24.23], [-1.7, 8.87, 24.28], [-1.7, 5.95, 24.28], [0.83, 7.41, 24.29], [2.55, 7.41, 22.08], [-0.03, 5.97, 21.6], [-0.03, 2.93, 21.6], [2.6, 4.45, 21.59]], "relaxed_positions_A": [[5.12, 8.88, 6.77], [2.56, 1.48, 6.77], [3.34, 2.96, 7.72], [3.45, 0.07, 7.72], [0.89, 1.42, 7.72], [-0.83, 1.48, 9.98], [-0.87, 4.42, 9.98], [1.7, 2.98, 9.98], [5.13, 8.88, 11.21], [0.0, 2.96, 11.22], [0.83, 1.48, 12.47], [0.87, 4.41, 12.47], [-1.69, 2.98, 12.47], [1.74, 2.96, 14.68], [1.7, 0.03, 14.69], [4.26, 1.46, 14.68], [0.0, 0.0, 15.94], [2.57, 1.48, 15.94], [3.39, 2.97, 17.2], [3.44, 0.02, 17.2], [0.87, 1.45, 17.2], [-0.85, 1.5, 19.44], [-0.86, 4.45, 19.38], [1.72, 2.95, 19.38], [7.69, 4.44, 6.77], [-0.01, 5.92, 6.77], [0.78, 7.4, 7.72], [0.89, 4.51, 7.72], [-1.68, 5.86, 7.72], [-3.39, 5.92, 9.98], [-3.43, 8.86, 9.98], [-0.87, 7.42, 9.98], [7.69, 4.44, 11.21], [-2.56, 7.4, 11.22], [-1.74, 5.92, 12.47], [-1.7, 8.85, 12.47], [-4.26, 7.42, 12.47], [-0.82, 7.4, 14.69], [-0.87, 4.47, 14.69], [1.69, 5.9, 14.69], [-2.56, 4.44, 15.94], [0.0, 5.92, 15.94], [0.81, 7.4, 17.2], [0.87, 4.46, 17.2], [-1.69, 5.9, 17.2], [-3.41, 5.91, 19.38], [1.71, 0.0, 19.38], [-0.87, 7.4, 19.45], [-0.0, 8.88, 6.77], [7.68, 1.48, 6.77], [8.47, 2.96, 7.72], [8.58, 0.07, 7.72], [6.02, 1.42, 7.72], [4.3, 1.48, 9.98], [4.26, 4.42, 9.98], [6.82, 2.98, 9.98], [-0.0, 8.88, 11.21], [5.13, 2.96, 11.22], [5.95, 1.48, 12.47], [5.99, 4.41, 12.47], [3.43, 2.98, 12.47], [6.87, 2.96, 14.69], [6.82, 0.03, 14.69], [9.38, 1.46, 14.69], [5.13, 0.0, 15.94], [7.69, 1.48, 15.94], [8.51, 2.96, 17.2], [8.57, 0.04, 17.2], [6.0, 1.45, 17.2], [4.26, 1.48, 19.38], [4.28, 4.43, 19.45], [6.83, 2.96, 19.38], [2.56, 4.44, 6.77], [5.12, 5.92, 6.77], [5.91, 7.4, 7.72], [6.01, 4.51, 7.72], [3.45, 5.86, 7.72], [1.73, 5.92, 9.98], [1.7, 8.86, 9.98], [4.26, 7.42, 9.98], [2.56, 4.44, 11.21], [2.56, 7.4, 11.22], [3.39, 5.92, 12.47], [3.43, 8.85, 12.47], [0.87, 7.42, 12.47], [4.3, 7.4, 14.69], [4.26, 4.47, 14.69], [6.82, 5.9, 14.69], [2.56, 4.44, 15.94], [5.13, 5.92, 15.94], [5.95, 7.4, 17.2], [5.99, 4.47, 17.2], [3.44, 5.88, 17.2], [1.71, 5.93, 19.39], [6.85, -0.01, 19.38], [4.26, 7.4, 19.38], [-4.28, 7.42, 31.68], [-1.7, 2.95, 31.45], [8.55, 0.03, 31.45], [0.83, 1.49, 31.45], [2.56, 1.49, 29.13], [-5.11, 8.86, 29.14], [0.02, 3.01, 29.15], [-2.6, 7.41, 29.14], [-0.86, 1.49, 26.73], [-3.42, 5.93, 26.73], [1.71, 0.01, 26.73], [4.27, 7.41, 26.73], [-4.27, 7.41, 24.27], [-1.69, 2.94, 24.32], [8.56, 0.04, 24.32], [0.82, 1.49, 24.32], [2.56, 1.49, 22.14], [10.23, 0.05, 21.58], [5.1, 5.89, 21.6], [-2.52, 7.41, 21.59], [5.98, 1.5, 31.68], [3.42, 5.91, 31.45], [3.43, 2.99, 31.45], [5.95, 4.45, 31.45], [-2.57, 4.45, 29.13], [5.14, 2.94, 29.14], [5.14, 5.97, 29.15], [7.65, 1.49, 29.14], [4.27, 4.45, 26.73], [6.83, 0.01, 26.73], [6.83, 2.97, 26.73], [4.27, 1.49, 26.73], [5.98, 1.49, 24.27], [3.43, 5.9, 24.32], [3.43, 3.0, 24.32], [5.94, 4.45, 24.32], [7.69, 4.45, 22.14], [5.1, 3.01, 21.59], [-0.03, 8.85, 21.59], [7.73, 1.49, 21.58], [0.85, 4.46, 31.68], [-1.7, 8.87, 31.45], [-1.7, 5.95, 31.45], [0.83, 7.41, 31.45], [2.56, 7.41, 29.13], [0.02, 5.9, 29.14], [5.14, 0.05, 29.15], [2.52, 4.45, 29.14], [-0.86, 7.41, 26.73], [1.71, 2.97, 26.73], [1.71, 5.93, 26.73], [-0.86, 4.45, 26.73], [0.85, 4.45, 24.27], [-1.69, 8.86, 24.32], [-1.7, 5.96, 24.32], [0.82, 7.41, 24.32], [2.56, 7.41, 22.14], [-0.03, 5.97, 21.59], [-0.03, 2.93, 21.6], [2.61, 4.44, 21.59]], "largest_force_eV_per_A": 0.01}, "run_times": ["structure search with the learned potential PET-MAD and D3 (156 atoms): 295 s on 16 vCPUs (AMD EPYC).", "r²SCAN+rVV10 relaxation of a slab in our DFT code, 3 runs (60 to 156 atoms): 85 to 1,062 s each on 16 vCPUs (Intel Xeon).", "r²SCAN+rVV10 single point of a slab in our DFT code (156 atoms): 335 s on 60 vCPUs (Intel Xeon).", "r²SCAN+rVV10 single point of a slab in our DFT code, 2 runs (60 to 96 atoms): 70 to 231 s each on 16 vCPUs (Intel Xeon)."]}